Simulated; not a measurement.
{"formula": "Na2TiO3", "space_group": "C2/c", "property": "band gap", "method": {"name": "HSE06, without phonons or spin–orbit coupling, but for the values that name the coupling", "program": "dft"}, "notes": ["HSE06's band edges were sought on its k-mesh, at points where the ground state's bands lie at or near their edges, and where its own levels pointed to a narrower gap. So a place that symmetry doesn't fix is usually taken from those bands, and is only rough.", "Coordinates of k are in the reciprocal axes of the conventional cell."], "structure": {"cell": {"a": 9.891, "b": 6.445, "c": 5.531, "beta": 115.64}, "sites": [["Na", "8f", 0.1651, 0.0828, 0.0637], ["Ti", "4e", 0, 0.4161, 0.25], ["O", "4e", 0, 0.1415, 0.25], ["O", "8f", 0.1364, 0.4483, 0.065]], "relaxed_in": "r²SCAN", "starting_structure": "a calculated one from the Materials Cloud three-dimensional crystals database, as copied in the data set Massive Atomic Diversity"}, "values": {"band_gap_eV": 5.4, "gap_type": "indirect", "valence_top_at": "Γ", "conduction_bottom_at": "near k = (0.47, 0, −0.24)", "least_direct_gap_eV": 5.51, "least_direct_gap_at": "Γ", "band_gap_with_spin_orbit_eV": 5.4}, "ground_state": {"method": "r²SCAN", "program": "dft", "energy_above_hull_meV_per_atom": 0, "band_gap_eV": 4.15, "magnetic_order": "none"}, "notes_on_the_results": {"notes": ["Spin–orbit coupling doesn't change the gap in r²SCAN on this structure, and so is taken not to change HSE06's."], "on_the_method": {"known_error": "In our tests on 35 oxides of early transition metals to which it gave over 4 eV, HSE06's gap was always wider than the measured one, mostly an edge of absorption, by 1.0 eV on average."}}, "run_times": {"this_property": ["HSE06 single point with band energies (12 atoms, 36 k-points, bands at 6 k-points): 15 s on 16 vCPUs (AMD EPYC).", "r²SCAN+SOC single point with band energies (12 atoms, 60 k-points, with a search for the band edges over many further k-points): 8 s on 16 vCPUs (AMD EPYC).", "Together these used 6.1 vCPU-minutes.", "Of these, the runs added for a study of the band edges with spin–orbit coupling (methods run: r²SCAN+SOC) used 2.1 vCPU-minutes.", "A calculation may also rest on runs that weren't added for it."]}}